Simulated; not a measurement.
{"formula": "SrYScTe4", "space_group": "P2/m", "property": "phonon spectrum", "method": {"name": "harmonic phonons by finite displacements in r²SCAN+rVV10", "program": "The DFT code for the forces and phonopy 4.13 for the interpolation, with our own scripts for the force constants and sums", "known_error": "In our tests of r²SCAN on insulators without moments, the highest optical frequency at Γ, without any longitudinal shift, was typically 1.3% from the measured one (91 crystals) and the entropy at 298 K 1.2% (62), with nine in ten within about 6 and 4%, but one soft polar mode was 30% too low."}, "notes": ["The force constants are from frozen waves at 8 distinct wavevectors, on a superlattice that is at least 8 Å across.", "The LO–TO splitting is from Born charges and ε∞ found by perturbation theory with r²SCAN.", "The optical frequencies at Γ are without the shift of the longitudinal modes.", "On a superlattice under 10 Å across the displacements may be off by 5% or more, since it has few of the long waves on which they rest.", "The sums over the modes are given whether or not the crystal survives to each temperature, and leave out anharmonicity and thermal expansion.", "An instability between the calculated wavevectors could be missed, as could a weak one to a uniform strain.", "The Debye temperature is that of a Debye spectrum with the same mean frequency, and can lie far from the usual one, which rests on the sound waves.", "The dispersion's lines are in the reciprocal axes of the conventional cell, and run from Γ up to the wave that doubles the primitive cell. A point with * is interpolated, which is least sure for the lowest branches, and can make a real mode imaginary. At ζ = 0 the longitudinal modes have their shift for that direction. On a superlattice under 10 Å across, a low mode with * can be off by half or more, as one was in our test of HfVGe.", "Wavevectors q are in the reciprocal axes of the conventional cell.", "The values leave out spin–orbit coupling.", "The remaining notes are on the crystal's structure and ground state.", "Without spin–orbit coupling, a narrow gap in r²SCAN+rVV10 of a compound of Sb, Te, Hg or Tl can be too wide as well as too narrow.", "With spin–orbit coupling a gap in r²SCAN+rVV10 is usually too narrow, so it needn't be nearer the real one than the gap without."], "values": {"has_imaginary_modes": false, "highest_frequency_cm-1": 242, "optical_frequencies_at_gamma_cm-1": [53, 59, 78, 90, 92, 102, 106, 108, 116, 122, 128, 134, 136, 143, 155, 155, 215, 226], "highest_longitudinal_frequency_at_gamma_cm-1": 242, "frequencies_at_zone_boundary_cm-1": {"q = (1/2, 0, 1/2)": [29, 38, 42, 46, 64, 66, 89, 99, 102, 109, 109, 119, 125, 129, 135, 136, 157, 169, 179, 209, 214], "q = (0, 0, 1/2)": [30, 32, 47, 65, 72, 77, 86, 90, 94, 98, 102, 115, 123, 129, 134, 143, 152, 154, 169, 209, 239], "q = (1/2, 0, 0)": [32, 44, 63, 66, 67, 70, 79, 90, 92, 93, 108, 111, 122, 134, 135, 143, 155, 167, 193, 204, 230], "q = (1/2, 1/2, 1/2)": [49, 53, 60, 61, 80, 82, 91, 94, 103, 104, 116, 118, 122, 134, 135, 140, 140, 149, 159, 219, 220], "q = (0, 1/2, 0)": [49, 56, 67, 76, 78, 78, 93, 98, 103, 109, 113, 114, 128, 130, 140, 143, 156, 162, 174, 195, 205], "q = (0, 1/2, 1/2)": [52, 67, 68, 77, 80, 88, 90, 94, 99, 103, 104, 112, 130, 133, 141, 144, 154, 166, 174, 200, 201], "q = (1/2, 1/2, 0)": [56, 63, 65, 70, 87, 88, 93, 95, 97, 99, 103, 115, 125, 137, 138, 140, 146, 148, 156, 211, 216]}, "dispersion_cm-1": {"(ζ, 0, 0)": {"ζ = 0": [0, 0, 0, 53, 59, 78, 90, 92, 102, 106, 108, 116, 122, 129, 134, 136, 155, 155, 192, 226, 231], "ζ = 1/8*": [14, 15, 22, 55, 59, 76, 90, 95, 96, 104, 113, 115, 122, 128, 134, 138, 155, 156, 192, 224, 231], "ζ = 1/4*": [25, 28, 42, 59, 59, 73, 85, 92, 98, 100, 112, 116, 118, 131, 134, 141, 155, 158, 192, 217, 230], "ζ = 3/8*": [31, 39, 57, 61, 67, 73, 76, 92, 92, 100, 107, 112, 121, 133, 135, 143, 155, 164, 193, 208, 230], "ζ = 1/2": [32, 44, 63, 66, 67, 70, 79, 90, 92, 93, 108, 111, 122, 134, 135, 143, 155, 167, 193, 204, 230]}, "(0, ζ, 0)": {"ζ = 0": [0, 0, 0, 53, 60, 77, 90, 92, 102, 106, 109, 116, 122, 128, 136, 139, 143, 155, 213, 215, 226], "ζ = 1/8*": [19, 24, 38, 56, 68, 76, 90, 92, 98, 101, 113, 118, 124, 128, 135, 144, 146, 154, 210, 213, 220], "ζ = 1/4*": [34, 44, 63, 67, 75, 83, 89, 90, 96, 99, 109, 122, 124, 130, 136, 147, 152, 158, 194, 207, 211], "ζ = 3/8*": [45, 58, 62, 77, 81, 82, 88, 96, 96, 107, 111, 121, 123, 131, 140, 146, 152, 170, 174, 198, 208], "ζ = 1/2": [49, 56, 67, 76, 78, 78, 93, 98, 103, 109, 113, 114, 128, 130, 140, 143, 156, 162, 174, 195, 205]}, "(0, 0, ζ)": {"ζ = 0": [0, 0, 0, 53, 59, 78, 90, 92, 102, 106, 108, 116, 124, 134, 136, 143, 145, 155, 165, 215, 239], "ζ = 1/8*": [11, 12, 17, 55, 59, 79, 90, 92, 97, 105, 113, 115, 124, 132, 134, 143, 147, 155, 165, 214, 239], "ζ = 1/4*": [22, 22, 33, 60, 61, 80, 88, 90, 93, 103, 115, 118, 121, 128, 134, 143, 150, 154, 167, 212, 239], "ζ = 3/8*": [28, 29, 43, 63, 68, 81, 83, 90, 94, 99, 109, 116, 122, 129, 134, 143, 151, 154, 168, 210, 239], "ζ = 1/2": [30, 32, 47, 65, 72, 77, 86, 90, 94, 98, 102, 115, 123, 129, 134, 143, 152, 154, 169, 209, 239]}}, "density_of_states": {"bin_width_cm-1": 20, "percent_of_modes": [0, 3, 9, 12, 17, 15, 14, 13, 4, 3, 7, 1]}, "mean_frequency_cm-1": 115, "mean_frequency_by_element_cm-1": {"Sr": 107, "Y": 134, "Sc": 174, "Te": 98}, "debye_temperature_of_the_mean_frequency_K": 221, "widest_gap_cm-1": 0, "zero_point_energy_meV_per_atom": 21.4, "vibrational_free_energy_meV_per_atom": {"50 K": 20, "100 K": 14, "200 K": -13, "298 K": -52, "600 K": -214, "1000 K": -490}, "vibrational_entropy_J_per_K_mol_atoms": {"50 K": 6.7, "100 K": 17.8, "200 K": 32.9, "298 K": 42.4, "600 K": 59.6, "1000 K": 72.3}, "isochoric_heat_capacity_J_per_K_mol_atoms": {"50 K": 11.7, "100 K": 19.6, "200 K": 23.4, "298 K": 24.2, "600 K": 24.8, "1000 K": 24.9}, "isochoric_specific_heat_at_298_K_J_per_g_K": 0.232, "mean_on_site_force_constant_N_per_m": {"Sr": 65, "Y": 108, "Sc": 86, "Te": 82}, "rms_displacement_along_one_axis_at_298_K_Å": {"Sr": 0.111, "Y": 0.106, "Sc": 0.102, "Te": 0.103}, "rms_displacement_along_one_axis_at_0_K_Å": {"Sr": 0.046, "Y": 0.043, "Sc": 0.05, "Te": 0.04}, "rms_displacement_by_axis_at_298_K_Å": {"Sr": {"a": 0.125, "b": 0.104, "c": 0.103}, "Y": {"a": 0.102, "b": 0.097, "c": 0.113}, "Sc": {"a": 0.097, "b": 0.1, "c": 0.108}, "Te": {"a": 0.1, "b": 0.101, "c": 0.106}}}, "structure": {"cell": {"a": 7.324, "b": 4.351, "c": 7.895, "beta": 107.87}, "sites": [["Sr", "1a", 0, 0, 0], ["Y", "1f", 0, 0.5, 0.5], ["Sc", "1g", 0.5, 0, 0.5], ["Te", "2m", 0.2576, 0, 0.729], ["Te", "2n", 0.2764, 0.5, 0.2731]], "relaxed_in": "r²SCAN+rVV10", "starting_structure": "a calculated one, made by putting other elements into a structure from the Materials Project or the Crystallography Open Database and relaxing it with the learned potential PET-OMat"}, "ground_state": {"method": "r²SCAN+rVV10", "program": "dft", "energy_above_hull_meV_per_atom": 36, "magnetic_order": "none"}, "notes_on_the_results": {"notes": ["The zone's boundary is listed only where a wave doubles the cell. The softest mode there has 61% of its kinetic energy on Te, 28% on Sr and 11% on Sc. Sr moves furthest.", "The spectrum has no gap wider than 6 cm⁻¹."]}, "run_times": {"this_property": ["r²SCAN+rVV10 single point, 72 runs: from 11 s (7 atoms, 256 k-points) to 44 s (14 atoms, 128 k-points) on 16 vCPUs, summing to 34 min.", "r²SCAN DFPT permittivity and Born charges with their ground state (7 atoms, 168 k-points, 360-point k-mesh for the density and further k-points of its own for the field's response): 15 min on 4 vCPUs (AMD EPYC 7R43).", "phonopy, phonon spectrum and thermal properties from given force constants (7 atoms): 1 s on 4 vCPUs (AMD EPYC).", "phonopy, phonon density of states from given force constants (7 atoms): 1 s on 4 vCPUs (AMD EPYC).", "phonopy, phonon dispersion from given force constants (7 atoms): 2 s on 4 vCPUs (AMD EPYC).", "Together these used 10 vCPU-hours."]}}